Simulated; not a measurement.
{"formula": "BaSn2F11", "space_group": "Cmmm", "property": "electric field gradients and quadrupole couplings", "method": {"name": "r²SCAN", "program": "dft", "known_error": "In our tests on 74 crystals, none a known magnet or with a U, 83 quadrupole couplings lay typically 10% from the measured ones, but small ones can be far off, and in four salts with nearly degenerate d orbitals Fe's Mössbauer splittings were mostly 1.6 to 3 times too large."}, "notes": ["The gradients are for atoms at rest. Vzz is the tensor's principal value of largest size. A coupling is the size of eQVzz/h, for the isotope's tabulated quadrupole moment Q (Stone, IAEA, INDC(NDS)-0833, 2021). A site's number counts its element's sites in the structure's order.", "Spin–orbit coupling is left out, which can move the gradients at and beside Sn. In our tests it moved some heavy elements' by next to nothing, and Bi's in Bi₂Se₃ by over half.", "The gradients are those of the magnetic state, whose order, uneven filling of the orbitals or slight distortion can give a site a gradient or an asymmetry that the structure's symmetry forbids. Where it makes a site's atoms differ, the largest is given. An NQR line leaves out the hyperfine field of that order, which would split it.", "The remaining notes are on the crystal's structure and ground state.", "Where the moments lie on non-metals, the gap in r²SCAN can be far narrower than a hybrid functional's.", "r²SCAN can choose the wrong magnetic order, or give one to a crystal that really has none."], "caution": "Some of these results are doubtful; see the notes after them.", "values": {"sites": {"Ba": {"Vzz_1e21_V_per_m2": 2.34, "asymmetry": 0.97, "Vzz_axis": "along a", "isotope": "137Ba", "quadrupole_coupling_size_MHz": 13.4, "highest_NQR_line_MHz": 7.66}, "Sn": {"Vzz_1e21_V_per_m2": 19.9, "asymmetry": 0.04}, "F1": {"Vzz_1e21_V_per_m2": 49.1, "asymmetry": 0.01}, "F2": {"Vzz_1e21_V_per_m2": 12.9, "asymmetry": 0.46}, "F3": {"Vzz_1e21_V_per_m2": 13.4, "asymmetry": 0.09}}}, "structure": {"cell": {"a": 7.845, "b": 11.577, "c": 5.826}, "sites": [["Ba", "2a", 0, 0, 0], ["Sn", "4f", 0.25, 0.25, 0.5], ["F", "2c", 0.5, 0, 0.5], ["F", "4j", 0, 0.3054, 0.5], ["F", "16r", 0.1906, 0.1382, 0.2654]], "relaxed_in": "r²SCAN", "starting_structure": "a calculated one from the Alexandria database"}, "ground_state": {"method": "r²SCAN", "program": "dft", "energy_above_hull_meV_per_atom": 51, "magnetic_order": "ferromagnetic", "kind_of_order_is_decided_in_this_method": false}, "notes_on_the_results": {"notes": ["Where the asymmetry is near 1, Vzz's sign and axis say little.", "The remaining notes are on the crystal's structure and ground state.", "The crystal's relaxation moved far from the starting structure.", "The crystal's relaxation began in space group Ibam with 28 atoms in the primitive cell, and ended within 0.03 Å of the higher symmetry of space group Cmmm.", "The magnetic order is undecided, since the lowest states are too close to rank with confidence."]}, "run_times": {"this_property": ["r²SCAN single point with electric field gradients (28 atoms, 96 k-points, spin-polarised): 39 s on 16 vCPUs (AMD EPYC)."]}}